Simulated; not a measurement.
{"material": "amorphous SiO₂/largely crystalline HfO₂ with an oxide layer of 75% Gd and 25% Lu", "family": "dipole layers between amorphous silica and largely crystalline hafnia", "design": {"dopant": "Gd", "codopant": "Lu", "share": 25}, "added_cations_1e14_per_cm2": {"Gd": 5.44, "Lu": 1.81}, "method": "Learned potentials made this structure. NEP89 quenched the two films, and PET-MAD relaxed them, and then, with every mass set to 25 u, melted the middle of the stack at 5000 K, held it at 3200 K for 4.5 ps, cooled it to 1400 K in 9 ps and then to 100 K, and relaxed it. r²SCAN in VASP at 420 eV (PAW, Γ point, dipole correction) then relaxed it for up to 12 steps, towards 0.12 eV/Å. Atoms tagged 0 stayed where the potentials put them, and those tagged 2 moved as one body. A threshold shift is the vacuum step of a blank, which is the same stack with a layer of HfO₂, less this stack's. The learned potential is poor for open 4f shells, so it melted Y in place of Gd, and only the DFT relaxation tells the two apart. There Gd is trivalent, with its 4f electrons held in the core, so their levels are left out of the gap. Our DFT code has no PAW file of Eu, Gd or Yb with 4f in the core, so VASP calculated these cells. The undoped ones are our DFT code's.", "check_against_measurements": "This method missed its check: for six elements, differences between mean shifts were 0.32 V off, where 0.25 was allowed and predicting no change gives 0.44. That supports a large change's direction, and not its size. The other quantities are unchecked. Measured with Gd alone, in other stacks: about −0.35 V from a cap of unknown dose, though +0.11 V without the gate's silicon overlayer (Caraveo-Frescas et al., Applied Physics Letters, 2012). No measured shift was compared for Lu.", "limits": "There is no silicon channel, gate metal or fixed charge, and the layer was put at the interface by hand. The potentials have no explicit long-range electrostatics. PET-MAD's energies favour large dipoles more than r²SCAN's do, so it probably exaggerates differences between layers. The slab's free faces can set its gap. The melt's height is fixed by an assumed volume for each oxide, which the added thickness mostly repeats.", "note": "This is one small glass. Its step scatters from glass to glass by 0.6 to 1.2 V, depending on the layer, so only the mean of many is a prediction. A state's shares are of its weight inside VASP's PAW spheres, and another division would give other shares.", "zero_of_the_shifts": "The blank only adds HfO₂ to HfO₂, which should shift nothing, yet its vacuum step lies 0.26 ± 0.05 V from that of the stack with no layer, for an unknown cause. So the zero of these shifts is unsure by about that much, and those from the blank were mostly more negative than the measured ones.", "threshold_shift_of_all_cells_V": {"mean": -0.464, "standard_error": 0.085, "cells": 128, "mean_from_the_stack_with_no_layer": -0.2}, "r2SCAN": {"vacuum_step_hafnia_less_silica_eV": -1.367, "slab_gap_eV": 4.198, "highest_filled_state_shares": {"O": 0.93, "Si": 0.0, "Hf": 0.03, "Lu": 0.0, "Gd": 0.03}, "lowest_empty_state_shares": {"O": 0.14, "Si": 0.0, "Hf": 0.84, "Lu": 0.01, "Gd": 0.02}, "threshold_shift_V": 0.072, "largest_force_left_eV_per_angstrom": 0.299, "dopants": {"Gd": {"effective_coordination_number": 5.27, "oxygen_bond_angstrom": 2.271, "share_of_its_oxygens_on_Si": 0.35, "share_of_its_oxygens_on_Hf": 0.69}, "Lu": {"effective_coordination_number": 5.67, "oxygen_bond_angstrom": 2.206, "share_of_its_oxygens_on_Si": 0.33, "share_of_its_oxygens_on_Hf": 0.67}}, "Si_O_Si_bridges": 43, "oxygens_on_one_Si": 10, "O_O_bonds": 0}, "structure_from_the_learned_potentials": {"cell_angstrom": [10.5, 10.5, 29.0], "elements": "O O Si O O O O Si O O O Si O O O Si O Si Si O O O O O O O Si O Si Si O O O Si O O Si O Si O Si O O O O Si O O Si O Si O O O O Si O O Si O O Si Si O O Si Si O Si Si O O O O Hf O O O O O O O O O Hf Hf O Hf Hf O O Hf O Hf O O O Hf O Hf Hf O O O O O O Hf Hf O O O Hf Hf O O Hf O Hf O O Hf O O O Hf O O O O Hf Hf O Hf O O O Hf O O O O Hf Hf Lu Gd Gd O O O O O O O Lu O O O Gd Gd O Gd Gd O", "tags": "10001001100001100100101100100110101011111001100111110011100001001111001122121112221222121112211211212121222122111212121122221221111222112111212111111111111111111111", "positions_angstrom": [[6.298, 9.124, 9.797], [10.329, 9.98, 5.38], [3.38, 1.358, 6.083], [6.757, 5.049, 8.277], [0.916, 9.321, 9.759], [6.169, 8.656, 5.58], [4.841, 9.188, 7.762], [3.691, 6.338, 11.219], [8.472, 3.332, 12.397], [3.032, 5.545, 5.155], [8.821, 7.913, 5.456], [7.364, 7.682, 6.123], [7.902, 3.769, 6.308], [8.189, 7.586, 10.444], [0.317, 6.58, 17.777], [0.332, 0.782, 6.198], [10.494, 8.426, 7.488], [4.139, 2.091, 9.125], [10.331, 9.633, 8.577], [9.469, 2.91, 8.304], [9.005, 4.67, 10.229], [4.723, 3.605, 8.904], [6.48, 4.28, 10.799], [2.151, 5.8, 14.28], [10.488, 4.592, 6.6], [1.016, 7.548, 5.189], [10.116, 3.683, 9.591], [3.54, 8.05, 5.817], [9.413, 3.357, 6.743], [5.4, 7.655, 13.508], [0.174, 1.995, 13.362], [0.295, 0.471, 7.802], [0.086, 2.73, 10.864], [10.304, 8.426, 5.858], [4.664, 5.975, 9.95], [1.853, 0.997, 5.762], [2.274, 9.1, 10.639], [9.298, 8.089, 12.904], [1.943, 4.764, 13.043], [0.582, 8.212, 14.9], [10.087, 3.14, 12.42], [9.912, 2.078, 5.876], [6.963, 6.157, 5.819], [5.356, 0.984, 9.3], [0.859, 4.587, 9.075], [3.625, 4.202, 5.921], [1.872, 6.428, 7.32], [2.702, 5.126, 11.656], [7.67, 8.519, 9.204], [3.156, 2.041, 10.381], [5.661, 4.758, 9.473], [3.613, 9.683, 9.956], [3.558, 1.579, 7.69], [3.666, 2.724, 5.231], [5.734, 6.84, 14.898], [5.014, 9.902, 9.197], [2.646, 7.539, 10.904], [4.324, 0.111, 5.616], [2.386, 6.914, 5.836], [5.187, 4.408, 6.288], [7.48, 7.823, 7.722], [8.052, 7.458, 12.063], [4.714, 9.126, 6.161], [2.556, 3.998, 7.144], [2.028, 9.876, 12.044], [7.931, 4.547, 11.438], [9.49, 8.216, 14.528], [2.519, 3.358, 13.562], [6.7, 4.818, 6.665], [1.29, 4.928, 7.556], [7.946, 5.863, 12.358], [8.802, 9.69, 9.076], [6.353, 5.712, 23.781], [1.103, 8.466, 22.02], [2.935, 3.206, 18.554], [1.095, 5.738, 21.829], [6.346, 7.219, 20.155], [3.208, 9.437, 16.22], [7.761, 7.282, 17.97], [4.607, 8.467, 22.009], [4.606, 0.492, 21.824], [6.354, 0.461, 23.776], [4.894, 7.298, 18.056], [2.851, 5.713, 23.775], [9.856, 9.585, 22.318], [8.102, 1.748, 23.413], [2.939, 4.577, 20.204], [8.102, 6.997, 23.411], [1.273, 0.495, 19.514], [2.785, 1.828, 20.109], [8.671, 9.382, 15.263], [4.603, 1.75, 23.407], [4.602, 3.216, 22.018], [4.429, 0.587, 19.808], [6.346, 4.594, 20.022], [9.853, 8.15, 23.845], [9.862, 9.879, 20.148], [8.374, 0.722, 19.747], [6.351, 8.153, 23.833], [4.56, 5.944, 19.686], [4.603, 7.002, 23.402], [4.718, 9.851, 18.198], [6.351, 2.902, 23.842], [4.48, 4.643, 18.101], [1.099, 3.213, 22.018], [9.85, 5.708, 23.781], [8.109, 8.462, 22.02], [0.744, 6.218, 15.858], [9.848, 4.332, 22.311], [9.85, 2.9, 23.838], [9.752, 7.027, 20.006], [9.644, 4.494, 20.055], [8.046, 5.848, 19.694], [2.85, 4.334, 22.311], [10.131, 1.774, 19.36], [2.856, 8.152, 23.832], [3.025, 8.371, 17.867], [9.856, 0.46, 23.79], [9.751, 3.359, 17.993], [2.683, 6.963, 19.466], [2.85, 2.902, 23.838], [2.856, 9.585, 22.307], [8.109, 0.486, 21.833], [4.604, 5.737, 21.825], [4.805, 2.107, 18.526], [1.101, 1.749, 23.41], [2.858, 0.461, 23.775], [7.821, 2.18, 18.43], [1.228, 9.36, 18.244], [6.391, 10.158, 20.173], [6.254, 3.337, 17.708], [6.353, 4.334, 22.312], [8.1, 3.209, 22.018], [1.1, 6.999, 23.409], [6.163, 1.728, 16.315], [1.109, 4.092, 18.484], [8.1, 5.737, 21.829], [0.967, 5.81, 19.65], [2.619, 6.784, 16.595], [2.93, 9.759, 20.15], [1.098, 0.49, 21.829], [9.19, 6.723, 15.215], [6.36, 9.585, 22.307], [6.332, 8.584, 18.723], [7.388, 6.133, 16.156], [3.967, 0.968, 16.368], [4.056, 5.276, 15.839], [9.848, 1.925, 16.532], [0.181, 4.33, 16.066], [0.327, 4.571, 12.756], [8.012, 9.947, 18.156], [6.749, 8.126, 12.72], [4.482, 8.92, 13.725], [6.118, 4.464, 16.073], [1.237, 2.501, 15.382], [2.569, 0.902, 14.508], [4.632, 6.592, 12.51], [3.126, 3.265, 16.373], [8.092, 0.73, 16.301], [9.782, 8.43, 18.379], [2.109, 1.388, 17.762], [2.22, 1.581, 12.241], [2.461, 9.231, 14.22], [8.105, 4.67, 17.825]]}, "structure_after_r2SCAN": {"cell_angstrom": [10.5, 10.5, 29.0], "elements": "O O Si O O O O Si O O O Si O O O Si O Si Si O O O O O O O Si O Si Si O O O Si O O Si O Si O Si O O O O Si O O Si O Si O O O O Si O O Si O O Si Si O O Si Si O Si Si O O O O Hf O O O O O O O O O Hf Hf O Hf Hf O O Hf O Hf O O O Hf O Hf Hf O O O O O O Hf Hf O O O Hf Hf O O Hf O Hf O O Hf O O O Hf O O O O Hf Hf O Hf O O O Hf O O O O Hf Hf Lu Gd Gd O O O O O O O Lu O O O Gd Gd O Gd Gd O", "tags": "10001001100001100100101100100110101011111001100111110011100001001111001122121112221222121112211211212121222122111212121122221221111222112111212111111111111111111111", "positions_angstrom": [[6.319, 9.129, 9.794], [10.329, 9.98, 5.38], [3.38, 1.358, 6.083], [6.757, 5.049, 8.277], [0.921, 9.32, 9.722], [6.169, 8.656, 5.58], [4.841, 9.188, 7.762], [3.708, 6.365, 11.131], [8.48, 3.325, 12.39], [3.032, 5.545, 5.155], [8.821, 7.913, 5.456], [7.364, 7.682, 6.123], [7.902, 3.769, 6.308], [8.202, 7.516, 10.346], [0.291, 6.41, 17.511], [0.332, 0.782, 6.198], [10.494, 8.426, 7.488], [4.145, 2.091, 9.114], [10.331, 9.633, 8.577], [9.469, 2.91, 8.304], [9.018, 4.658, 10.223], [4.723, 3.605, 8.904], [6.484, 4.228, 10.789], [2.193, 5.785, 14.056], [10.488, 4.592, 6.6], [1.016, 7.548, 5.189], [10.123, 3.668, 9.581], [3.54, 8.05, 5.817], [9.413, 3.357, 6.743], [5.489, 7.77, 13.454], [0.143, 1.944, 13.316], [0.295, 0.471, 7.802], [0.049, 2.649, 10.81], [10.304, 8.426, 5.858], [4.761, 6.013, 9.932], [1.853, 0.997, 5.762], [2.274, 9.022, 10.553], [9.373, 8.037, 12.741], [1.999, 4.681, 12.885], [0.601, 8.094, 14.788], [10.09, 3.096, 12.368], [9.912, 2.078, 5.876], [6.963, 6.157, 5.819], [5.359, 0.98, 9.299], [0.868, 4.575, 9.076], [3.625, 4.202, 5.921], [1.872, 6.428, 7.32], [2.853, 5.056, 11.558], [7.676, 8.52, 9.182], [3.14, 2.031, 10.339], [5.68, 4.743, 9.468], [3.638, 9.641, 9.958], [3.558, 1.579, 7.69], [3.666, 2.724, 5.231], [5.822, 6.788, 14.727], [5.029, 9.896, 9.196], [2.572, 7.437, 10.694], [4.324, 0.111, 5.616], [2.386, 6.914, 5.836], [5.187, 4.408, 6.288], [7.48, 7.823, 7.722], [8.085, 7.428, 11.958], [4.714, 9.126, 6.161], [2.556, 3.998, 7.144], [2.037, 9.731, 11.98], [7.934, 4.52, 11.417], [9.537, 8.072, 14.369], [2.526, 3.28, 13.453], [6.7, 4.818, 6.665], [1.29, 4.928, 7.556], [7.915, 5.853, 12.313], [8.806, 9.695, 9.079], [6.316, 5.57, 23.459], [1.066, 8.324, 21.698], [2.91, 3.068, 18.277], [1.058, 5.597, 21.507], [6.342, 7.078, 19.867], [3.052, 9.368, 16.084], [7.695, 7.141, 17.664], [4.57, 8.326, 21.687], [4.568, 0.351, 21.502], [6.316, 0.32, 23.454], [4.827, 7.189, 17.846], [2.814, 5.572, 23.453], [9.819, 9.444, 21.996], [8.064, 1.607, 23.091], [2.935, 4.421, 19.911], [8.065, 6.856, 23.089], [1.221, 0.37, 19.206], [2.748, 1.656, 19.783], [8.682, 9.174, 15.148], [4.566, 1.609, 23.085], [4.565, 3.075, 21.696], [4.41, 0.449, 19.501], [6.312, 4.448, 19.707], [9.816, 8.009, 23.523], [9.808, 9.736, 19.844], [8.33, 0.575, 19.456], [6.314, 8.012, 23.51], [4.514, 5.809, 19.399], [4.566, 6.861, 23.08], [4.734, 9.737, 17.897], [6.314, 2.761, 23.52], [4.448, 4.525, 17.826], [1.062, 3.072, 21.696], [9.813, 5.567, 23.459], [8.072, 8.321, 21.698], [0.773, 6.071, 15.627], [9.811, 4.191, 21.989], [9.812, 2.759, 23.516], [9.694, 6.895, 19.683], [9.606, 4.358, 19.781], [8.009, 5.732, 19.397], [2.812, 4.192, 21.989], [10.086, 1.627, 19.106], [2.819, 8.011, 23.51], [3.002, 8.272, 17.685], [9.819, 0.319, 23.468], [9.722, 3.222, 17.793], [2.626, 6.806, 19.211], [2.813, 2.76, 23.516], [2.819, 9.444, 21.985], [8.071, 0.345, 21.511], [4.567, 5.596, 21.503], [4.781, 1.991, 18.268], [1.064, 1.608, 23.088], [2.82, 0.32, 23.452], [7.778, 2.072, 18.216], [1.185, 9.237, 17.996], [6.355, 10.0, 19.885], [6.232, 3.242, 17.484], [6.316, 4.193, 21.99], [8.062, 3.068, 21.696], [1.063, 6.858, 23.087], [6.159, 1.683, 16.068], [1.08, 3.948, 18.25], [8.063, 5.596, 21.507], [0.922, 5.68, 19.355], [2.613, 6.683, 16.384], [2.92, 9.603, 19.814], [1.061, 0.349, 21.507], [9.234, 6.551, 14.968], [6.322, 9.444, 21.985], [6.303, 8.444, 18.438], [7.432, 5.975, 15.901], [4.024, 0.839, 16.074], [4.053, 5.153, 15.59], [9.808, 1.814, 16.333], [0.262, 4.18, 15.803], [0.385, 4.52, 12.582], [7.945, 9.839, 17.867], [6.812, 8.165, 12.593], [4.735, 9.107, 13.888], [6.128, 4.365, 15.845], [1.237, 2.305, 15.294], [2.551, 0.747, 14.308], [4.504, 6.882, 12.45], [3.152, 3.108, 16.138], [8.047, 0.629, 15.992], [9.734, 8.313, 18.006], [1.98, 1.319, 17.444], [2.167, 1.46, 12.159], [2.54, 8.998, 14.059], [8.111, 4.544, 17.566]]}, "run_times": ["melt and quench of 2 cells with the learned potential PET-MAD, 64 runs (164 atoms): 1,991 to 5,593 s each on 4 vCPUs (AMD EPYC, Intel Xeon).", "r²SCAN relaxation in VASP, 128 runs (164 atoms): 2,190 to 6,919 s each on 16 vCPUs (AMD EPYC, Intel Xeon).", "a step, with no result as it stopped with an error, 8 runs: 3,705 to 4,633 s each on 16 vCPUs (AMD EPYC, Intel Xeon)."]}